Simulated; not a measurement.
{"material": "amorphous SiO₂/largely crystalline HfO₂ with an oxide layer of 75% Be and 25% Y", "family": "dipole layers between amorphous silica and largely crystalline hafnia", "design": {"dopant": "Be", "codopant": "Y", "share": 25}, "added_cations_1e14_per_cm2": {"Be": 5.44, "Y": 1.81}, "method": "Learned potentials made this structure. NEP89 quenched the two films, and PET-MAD relaxed them, and then, with every mass set to 25 u, melted the middle of the stack at 5000 K, held it at 3200 K for 4.5 ps, cooled it to 1400 K in 9 ps and then to 100 K, and relaxed it. r²SCAN at 500 eV (PAW, Γ point, dipole correction) then relaxed it for up to 12 steps, towards 0.12 eV/Å. Atoms tagged 0 stayed where the potentials put them, and those tagged 2 moved as one body. The undoped stacks' and crystalline oxides' values were calculated beforehand in the DFT code, with the same PAW files. A threshold shift is the vacuum step of a blank, which is the same stack with a layer of HfO₂, less this stack's.", "check_against_measurements": "This method missed its check: for six elements, differences between mean shifts were 0.32 V off, where 0.25 was allowed and predicting no change gives 0.44. That supports a large change's direction, and not its size. The other quantities are unchecked. No measured shift was compared for Be. Measured with Y alone, in other stacks: −0.14 V for 0.1 nm of its oxide, and −0.22 V for 0.7 nm (Zheng et al., IEEE Transactions on Electron Devices, 2022).", "limits": "There is no silicon channel, gate metal or fixed charge, and the layer was put at the interface by hand. The potentials have no explicit long-range electrostatics. PET-MAD's energies favour large dipoles more than r²SCAN's do, so it probably exaggerates differences between layers. The slab's free faces can set its gap. The melt's height is fixed by an assumed volume for each oxide, which the added thickness mostly repeats.", "note": "This is one small glass. Its step scatters from glass to glass by 0.6 to 1.2 V, depending on the layer, so only the mean of many is a prediction. A state's shares are as the DFT code divides it among the atoms, and another division would give other shares.", "zero_of_the_shifts": "The blank only adds HfO₂ to HfO₂, which should shift nothing, yet its vacuum step lies 0.26 ± 0.05 V from that of the stack with no layer, for an unknown cause. So the zero of these shifts is unsure by about that much, and those from the blank were mostly more negative than the measured ones. This layer's mean shift is negative from the blank and positive from the stack with no layer, so the calculation doesn't show which way it moves a threshold.", "threshold_shift_of_all_cells_V": {"mean": -0.084, "standard_error": 0.073, "cells": 128, "mean_from_the_stack_with_no_layer": 0.18}, "r2SCAN": {"vacuum_step_hafnia_less_silica_eV": -1.063, "slab_gap_eV": 4.2, "highest_filled_state_shares": {"O": 0.95, "Si": 0.0, "Hf": 0.04, "Be": 0.01, "Y": 0.01}, "lowest_empty_state_shares": {"O": 0.4, "Si": 0.0, "Hf": 0.6, "Be": 0.0, "Y": 0.0}, "threshold_shift_V": -0.759, "largest_force_left_eV_per_angstrom": 0.345, "dopants": {"Be": {"effective_coordination_number": 3.53, "oxygen_bond_angstrom": 1.61, "share_of_its_oxygens_on_Si": 0.4, "share_of_its_oxygens_on_Hf": 0.75}, "Y": {"effective_coordination_number": 5.55, "oxygen_bond_angstrom": 2.318, "share_of_its_oxygens_on_Si": 0.18, "share_of_its_oxygens_on_Hf": 0.91}}, "Si_O_Si_bridges": 43, "oxygens_on_one_Si": 11, "O_O_bonds": 0}, "structure_from_the_learned_potentials": {"cell_angstrom": [10.5, 10.5, 28.0], "elements": "O O Si O O O O O O Si Si Si Si O O Si O Si O O O Si Si O O Si O O Si O O O O Si O Si Si O O Si O O O O O O O O Si O O O Si O O O O Si Si Si Si O Si Si O O O O O Si O O Hf O O Hf O Hf Hf O O O Hf Hf O O Hf O Hf O Hf O O O Hf O Hf O O O O O Hf O O O O O O O O O O O O O O O O Hf O O Hf Hf O O O Hf O O Hf Hf O O O Hf O O Hf Hf O Hf Hf Hf O Be Be O O Be O O O O Be O O Be Y Be Y", "tags": "11001001010010001110111011101010100111100110100101100101011000010011101021212121212121112222221211111221222211121111211111121122221122221221212211111111111111111", "positions_angstrom": [[2.901, 1.014, 14.851], [4.317, 8.598, 9.958], [0.344, 5.976, 6.296], [9.718, 9.804, 5.485], [3.3, 2.954, 10.079], [4.152, 6.838, 7.983], [7.251, 0.693, 5.369], [0.395, 6.015, 13.09], [0.529, 8.757, 7.603], [8.622, 0.175, 10.43], [0.458, 9.596, 8.976], [3.5, 6.407, 6.556], [5.778, 5.397, 12.074], [6.832, 5.11, 6.846], [0.654, 3.058, 8.028], [5.507, 4.121, 6.715], [7.141, 10.314, 9.815], [9.618, 7.089, 13.069], [7.997, 5.742, 9.239], [6.113, 8.684, 7.989], [0.855, 2.316, 10.6], [4.868, 3.348, 9.827], [8.531, 5.791, 10.767], [4.323, 5.068, 6.099], [1.749, 9.279, 9.934], [3.143, 9.404, 10.734], [2.081, 2.1, 12.713], [5.189, 3.599, 8.223], [0.099, 2.015, 9.234], [5.562, 2.706, 5.843], [7.357, 5.295, 11.73], [8.28, 10.356, 7.572], [9.821, 4.82, 10.904], [6.818, 10.139, 8.256], [4.544, 0.043, 5.453], [3.38, 2.297, 13.948], [2.192, 2.912, 11.238], [4.523, 2.215, 12.794], [9.63, 9.48, 9.874], [5.759, 1.071, 6.006], [3.595, 9.379, 7.603], [5.24, 6.935, 12.061], [5.668, 2.081, 10.462], [9.48, 6.137, 7.226], [1.833, 4.452, 11.624], [8.721, 3.647, 7.576], [3.735, 7.748, 5.594], [3.698, 0.395, 11.032], [0.486, 8.895, 5.969], [9.093, 1.641, 9.772], [9.069, 7.162, 11.54], [1.92, 6.02, 6.774], [4.563, 8.34, 8.407], [10.35, 3.506, 13.195], [1.916, 9.595, 5.524], [5.08, 4.624, 10.827], [0.292, 7.362, 5.4], [4.05, 7.664, 12.929], [5.049, 1.13, 11.666], [8.717, 0.44, 6.101], [3.476, 9.358, 5.975], [0.119, 4.393, 5.818], [10.071, 3.192, 6.812], [0.317, 4.609, 12.162], [9.642, 1.796, 6.099], [0.574, 0.648, 8.6], [9.837, 3.469, 17.994], [10.121, 8.381, 13.89], [4.584, 2.715, 15.419], [8.234, 5.179, 7.713], [8.55, 6.461, 14.126], [5.866, 0.78, 7.602], [6.614, 5.964, 21.104], [2.79, 3.842, 14.355], [4.865, 7.078, 20.813], [1.976, 5.828, 14.754], [6.613, 4.591, 22.576], [5.108, 4.605, 18.49], [1.367, 3.301, 22.204], [7.474, 8.553, 17.326], [3.116, 4.592, 22.575], [6.655, 5.882, 19.05], [8.366, 8.551, 22.2], [3.237, 1.531, 16.881], [1.368, 9.806, 20.618], [3.125, 6.428, 13.404], [8.303, 4.809, 18.347], [10.075, 5.755, 19.042], [3.114, 5.964, 21.102], [3.115, 9.841, 22.576], [10.115, 0.718, 21.1], [10.115, 4.594, 22.577], [3.116, 2.151, 22.631], [6.616, 7.401, 22.629], [1.18, 9.632, 18.546], [1.367, 4.555, 20.62], [8.549, 8.26, 15.493], [10.353, 8.229, 18.228], [4.923, 7.868, 17.519], [3.181, 5.53, 18.81], [3.561, 5.466, 16.026], [8.364, 4.556, 20.621], [8.366, 3.3, 22.204], [0.199, 1.27, 14.578], [10.115, 2.153, 22.628], [3.114, 7.4, 22.627], [4.865, 1.829, 20.814], [10.115, 7.404, 22.628], [7.669, 3.365, 15.678], [1.745, 2.878, 17.253], [5.977, 5.027, 16.705], [8.364, 9.805, 20.616], [6.546, 0.08, 19.053], [1.586, 0.144, 16.851], [3.162, 0.524, 18.896], [6.894, 3.307, 18.472], [8.365, 7.08, 20.813], [9.653, 9.754, 16.209], [8.809, 6.208, 16.853], [6.372, 2.263, 16.827], [2.832, 8.485, 18.612], [5.014, 0.431, 16.927], [7.121, 5.205, 15.092], [6.615, 0.715, 21.104], [4.655, 8.519, 14.116], [4.492, 2.841, 17.91], [10.114, 9.844, 22.57], [1.366, 8.551, 22.2], [4.865, 9.802, 20.619], [1.367, 1.832, 20.813], [8.358, 10.001, 18.343], [1.114, 4.369, 18.412], [4.866, 4.553, 20.618], [6.616, 2.151, 22.63], [6.616, 9.842, 22.575], [4.866, 8.548, 22.203], [10.129, 0.499, 18.896], [8.365, 1.832, 20.812], [3.115, 0.715, 21.104], [3.039, 7.016, 17.286], [1.365, 7.081, 20.812], [4.742, 9.723, 18.506], [10.114, 5.966, 21.104], [4.866, 3.3, 22.202], [2.076, 7.713, 15.616], [6.086, 8.451, 14.476], [7.377, 10.225, 12.865], [5.758, 4.89, 13.646], [7.381, 9.269, 14.183], [6.301, 7.614, 16.94], [7.978, 1.064, 17.124], [6.567, 7.28, 15.455], [1.096, 5.875, 17.055], [8.588, 0.112, 12.017], [0.567, 2.21, 13.471], [5.997, 0.111, 12.387], [2.975, 8.62, 12.144], [10.172, 6.721, 17.733], [10.101, 1.66, 16.638], [4.037, 4.178, 15.301], [1.157, 9.839, 14.828]]}, "structure_after_r2SCAN": {"cell_angstrom": [10.5, 10.5, 28.0], "elements": "O O Si O O O O O O Si Si Si Si O O Si O Si O O O Si Si O O Si O O Si O O O O Si O Si Si O O Si O O O O O O O O Si O O O Si O O O O Si Si Si Si O Si Si O O O O O Si O O Hf O O Hf O Hf Hf O O O Hf Hf O O Hf O Hf O Hf O O O Hf O Hf O O O O O Hf O O O O O O O O O O O O O O O O Hf O O Hf Hf O O O Hf O O Hf Hf O O O Hf O O Hf Hf O Hf Hf Hf O Be Be O O Be O O O O Be O O Be Y Be Y", "tags": "11001001010010001110111011101010100111100110100101100101011000010011101021212121212121112222221211111221222211121111211111121122221122221221212211111111111111111", "positions_angstrom": [[2.966, 1.135, 14.497], [4.293, 8.574, 9.958], [0.344, 5.976, 6.296], [9.718, 9.804, 5.485], [3.307, 2.984, 9.926], [4.152, 6.838, 7.983], [7.251, 0.693, 5.369], [0.517, 6.456, 12.72], [0.529, 8.757, 7.603], [8.599, 0.173, 10.436], [0.458, 9.596, 8.976], [3.5, 6.407, 6.556], [5.702, 5.452, 12.036], [6.832, 5.11, 6.846], [0.654, 3.058, 8.028], [5.507, 4.121, 6.715], [7.133, 10.293, 9.808], [9.65, 7.382, 12.834], [7.965, 5.698, 9.242], [6.113, 8.684, 7.989], [0.809, 2.416, 10.57], [4.888, 3.339, 9.79], [8.456, 5.834, 10.774], [4.323, 5.068, 6.099], [1.728, 9.25, 9.944], [3.138, 9.424, 10.705], [2.219, 2.364, 12.516], [5.189, 3.599, 8.223], [0.072, 2.013, 9.222], [5.562, 2.706, 5.843], [7.307, 5.348, 11.782], [8.28, 10.356, 7.572], [9.726, 4.845, 11.023], [6.818, 10.139, 8.256], [4.544, 0.043, 5.453], [3.613, 2.441, 13.738], [2.182, 3.091, 11.04], [4.675, 2.272, 12.54], [9.636, 9.505, 9.887], [5.759, 1.071, 6.006], [3.595, 9.379, 7.603], [5.228, 7.007, 11.991], [5.702, 2.032, 10.295], [9.48, 6.137, 7.226], [1.834, 4.669, 11.248], [8.721, 3.647, 7.576], [3.735, 7.748, 5.594], [3.67, 0.433, 10.883], [0.486, 8.895, 5.969], [9.073, 1.634, 9.767], [8.96, 7.289, 11.352], [1.92, 6.02, 6.774], [4.563, 8.34, 8.407], [10.942, 4.086, 13.407], [1.916, 9.595, 5.524], [5.078, 4.613, 10.799], [0.292, 7.362, 5.4], [4.015, 7.666, 12.903], [5.069, 1.091, 11.495], [8.717, 0.44, 6.101], [3.476, 9.358, 5.975], [0.119, 4.393, 5.818], [10.071, 3.192, 6.812], [0.465, 4.965, 12.032], [9.642, 1.796, 6.099], [0.574, 0.648, 8.6], [9.771, 3.42, 17.853], [10.051, 8.693, 13.663], [4.765, 2.757, 15.022], [8.234, 5.179, 7.713], [8.678, 6.631, 13.895], [5.866, 0.78, 7.602], [6.47, 6.12, 20.615], [3.084, 3.982, 14.098], [4.721, 7.234, 20.324], [1.964, 5.621, 14.517], [6.469, 4.747, 22.087], [4.853, 4.826, 17.942], [1.223, 3.456, 21.715], [7.52, 8.556, 17.247], [2.972, 4.747, 22.086], [6.52, 6.137, 18.34], [8.222, 8.707, 21.711], [3.079, 1.64, 16.539], [1.224, 9.962, 20.128], [3.103, 6.384, 13.169], [8.239, 4.715, 17.944], [10.013, 5.83, 18.553], [2.97, 6.12, 20.612], [2.971, 9.997, 22.087], [9.971, 0.874, 20.611], [9.971, 4.75, 22.088], [2.971, 2.306, 22.142], [6.471, 7.556, 22.14], [1.018, 9.694, 18.009], [1.223, 4.711, 20.131], [8.573, 8.352, 15.403], [10.586, 8.098, 17.387], [4.879, 7.955, 17.222], [2.963, 5.72, 18.418], [3.649, 5.574, 15.852], [8.219, 4.712, 20.132], [8.222, 3.456, 21.714], [0.24, 1.445, 14.161], [9.971, 2.308, 22.139], [2.97, 7.556, 22.137], [4.721, 1.985, 20.324], [9.971, 7.559, 22.139], [8.067, 3.6, 15.678], [1.54, 2.954, 16.728], [5.865, 4.692, 16.139], [8.22, 9.961, 20.127], [6.361, 0.356, 18.595], [1.541, 0.163, 16.355], [2.995, 0.683, 18.438], [6.646, 3.474, 18.229], [8.221, 7.236, 20.323], [9.394, 10.03, 16.068], [8.746, 6.127, 16.435], [6.184, 2.45, 16.539], [2.761, 8.694, 18.194], [4.88, 0.588, 16.539], [7.375, 5.322, 14.877], [6.471, 0.871, 20.614], [4.611, 8.397, 14.174], [4.232, 3.03, 17.557], [9.97, 10.0, 22.08], [1.222, 8.706, 21.711], [4.721, 9.958, 20.13], [1.223, 1.988, 20.324], [8.175, 10.277, 17.914], [1.037, 4.401, 18.004], [4.722, 4.709, 20.129], [6.472, 2.306, 22.14], [6.472, 9.997, 22.086], [4.722, 8.704, 21.713], [10.009, 0.566, 18.473], [8.221, 1.987, 20.323], [2.971, 0.871, 20.615], [2.934, 7.225, 16.85], [1.221, 7.236, 20.322], [4.608, 9.841, 18.062], [9.97, 6.122, 20.615], [4.722, 3.455, 21.713], [2.003, 7.747, 15.185], [6.041, 8.341, 14.553], [7.256, 10.145, 12.811], [5.66, 4.957, 13.614], [7.265, 9.22, 14.132], [6.386, 7.427, 17.11], [7.766, 1.282, 16.676], [6.636, 7.179, 15.465], [0.986, 5.739, 16.476], [8.489, 0.107, 12.016], [0.854, 2.547, 13.375], [5.892, -0.007, 12.258], [2.992, 8.765, 12.189], [10.199, 6.607, 17.167], [9.847, 1.869, 16.116], [4.576, 4.482, 14.902], [1.339, 9.978, 14.309]]}, "run_times": ["melt and quench of 2 cells with the learned potential PET-MAD, 64 runs (161 atoms): 2,073 to 7,025 s each on 4 vCPUs (AMD EPYC, Intel Xeon).", "r²SCAN relaxation, 128 runs (161 atoms): 112 to 794 s each on 16 vCPUs (AMD EPYC, Intel Xeon).", "HSE06 single point, 4 runs (161 atoms): 350 to 705 s each on 16 vCPUs (AMD EPYC, Intel Xeon)."]}